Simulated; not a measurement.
{"material": "amorphous SiO₂/largely crystalline HfO₂ with an oxide layer of 75% Zr and 25% Ta", "family": "dipole layers between amorphous silica and largely crystalline hafnia", "design": {"dopant": "Zr", "codopant": "Ta", "share": 25}, "added_cations_1e14_per_cm2": {"Ta": 1.81, "Zr": 5.44}, "method": "Learned potentials made this structure. NEP89 quenched the two films, and PET-MAD relaxed them, and then, with every mass set to 25 u, melted the middle of the stack at 5000 K, held it at 3200 K for 4.5 ps, cooled it to 1400 K in 9 ps and then to 100 K, and relaxed it. r²SCAN at 500 eV (PAW, Γ point, dipole correction) then relaxed it for up to 12 steps, towards 0.12 eV/Å. Atoms tagged 0 stayed where the potentials put them, and those tagged 2 moved as one body. The undoped stacks' and crystalline oxides' values were calculated beforehand in the DFT code, with the same PAW files. A threshold shift is the vacuum step of a blank, which is the same stack with a layer of HfO₂, less this stack's.", "check_against_measurements": "This method missed its check: for six elements, differences between mean shifts were 0.32 V off, where 0.25 was allowed and predicting no change gives 0.44. That supports a large change's direction, and not its size. The other quantities are unchecked. No measured shift was compared for Zr.", "limits": "There is no silicon channel, gate metal or fixed charge, and the layer was put at the interface by hand. The potentials have no explicit long-range electrostatics. PET-MAD's energies favour large dipoles more than r²SCAN's do, so it probably exaggerates differences between layers. The slab's free faces can set its gap. The melt's height is fixed by an assumed volume for each oxide, which the added thickness mostly repeats.", "note": "This is one small glass. Its step scatters from glass to glass by 0.6 to 1.2 V, depending on the layer, so only the mean of many is a prediction. A state's shares are as the DFT code divides it among the atoms, and another division would give other shares.", "zero_of_the_shifts": "The blank only adds HfO₂ to HfO₂, which should shift nothing, yet its vacuum step lies 0.26 ± 0.05 V from that of the stack with no layer, for an unknown cause. So the zero of these shifts is unsure by about that much, and those from the blank were mostly more negative than the measured ones. This layer's mean shift is negative from the blank and positive from the stack with no layer, so the calculation doesn't show which way it moves a threshold.", "threshold_shift_of_all_cells_V": {"mean": -0.126, "standard_error": 0.059, "cells": 127, "mean_from_the_stack_with_no_layer": 0.139}, "r2SCAN": {"vacuum_step_hafnia_less_silica_eV": -1.023, "slab_gap_eV": 3.625, "highest_filled_state_shares": {"O": 0.96, "Si": 0.0, "Hf": 0.04, "Zr": 0.0, "Ta": 0.0}, "lowest_empty_state_shares": {"O": 0.35, "Si": 0.01, "Hf": 0.05, "Zr": 0.06, "Ta": 0.54}, "threshold_shift_V": -0.365, "largest_force_left_eV_per_angstrom": 0.098, "dopants": {"Ta": {"effective_coordination_number": 4.75, "oxygen_bond_angstrom": 1.933, "share_of_its_oxygens_on_Si": 0.2, "share_of_its_oxygens_on_Hf": 0.5}, "Zr": {"effective_coordination_number": 4.71, "oxygen_bond_angstrom": 2.045, "share_of_its_oxygens_on_Si": 0.23, "share_of_its_oxygens_on_Hf": 0.58}}, "Si_O_Si_bridges": 43, "oxygens_on_one_Si": 10, "O_O_bonds": 0}, "structure_from_the_learned_potentials": {"cell_angstrom": [10.5, 10.5, 29.0], "elements": "O O O Si O O Si Si O O O O O O Si O O Si Si O O O Si O O Si Si Si Si O O O Si Si O O O O O O O O O Si O Si O O O O O O Si Si Si O Si O Si O Si O O Si O Si Si O O O O O O O Hf O O O Hf O O O Hf O O O O Hf Hf Hf O Hf Hf Hf O Hf Hf O Hf O Hf Hf O O O Hf Hf O O O O O Hf O O O Hf O O O Hf Hf O Hf O Hf Hf O O O O O O O O O Hf O O O O O O O O O Zr O O Zr Ta O O O O O O O Ta O O Zr O Zr O Zr Zr O O", "tags": "0010101110110011100001100000111101010111100011001100110001111111000011002121222112111212221121211121112122122111121222122221211111122211222212121111111111111111111111111", "positions_angstrom": [[1.993, 1.491, 8.674], [4.124, 2.274, 7.277], [2.208, 9.806, 11.738], [9.264, 4.665, 5.753], [8.641, 8.722, 9.62], [5.684, 2.677, 5.246], [4.705, 9.871, 9.346], [3.75, 4.468, 12.085], [8.153, 0.66, 10.178], [8.797, 4.752, 7.308], [8.04, 9.204, 15.574], [0.858, 5.842, 9.63], [2.145, 7.383, 7.738], [10.11, 0.345, 8.43], [6.392, 5.386, 10.411], [6.58, 6.946, 10.095], [3.706, 3.291, 9.532], [0.971, 0.713, 7.667], [4.201, 2.12, 5.672], [4.209, 0.537, 5.31], [8.827, 8.846, 5.763], [4.984, 5.133, 11.186], [8.727, 10.215, 8.992], [0.707, 1.694, 6.384], [6.186, 9.282, 5.742], [2.077, 8.446, 6.505], [9.853, 7.606, 6.073], [4.667, 9.713, 6.13], [7.151, 1.418, 11.169], [7.4, 6.984, 14.516], [7.658, 4.94, 11.373], [6.63, 4.675, 8.95], [0.854, 7.152, 8.702], [8.719, 3.723, 11.161], [7.365, 2.613, 7.377], [6.145, 2.399, 10.348], [4.688, 10.034, 7.719], [3.607, 8.773, 9.752], [2.386, 7.182, 11.455], [0.969, 8.441, 9.738], [4.071, 2.829, 11.98], [10.065, 7.369, 7.699], [2.804, 2.816, 5.099], [7.881, 3.848, 8.294], [4.239, 0.752, 10.08], [5.793, 0.213, 13.712], [1.689, 9.894, 7.109], [1.978, 3.761, 7.376], [10.085, 3.832, 11.969], [2.238, 4.663, 11.48], [3.549, 8.567, 5.829], [7.71, 10.076, 7.766], [4.523, 2.277, 10.513], [1.322, 5.955, 11.212], [2.926, 2.761, 8.244], [8.186, 3.61, 5.08], [1.425, 3.113, 5.99], [6.121, 9.422, 10.017], [7.284, 8.343, 10.456], [7.902, 8.274, 11.956], [6.739, 8.38, 15.057], [8.145, 2.394, 12.011], [6.202, 0.646, 12.211], [2.3, 8.602, 10.672], [9.304, 6.249, 5.336], [7.235, 2.443, 5.754], [7.643, 9.903, 6.155], [7.726, 0.898, 5.464], [8.808, 3.396, 9.569], [3.628, 4.988, 13.592], [0.268, 4.088, 5.42], [0.856, 7.983, 5.521], [8.481, 4.803, 23.867], [9.538, 8.504, 20.294], [1.936, 3.05, 23.491], [7.027, 1.493, 19.993], [8.478, 1.303, 23.863], [0.465, 10.051, 22.106], [9.851, 8.3, 22.393], [1.609, 3.38, 17.036], [6.646, 10.114, 18.226], [0.463, 3.052, 22.104], [5.715, 8.24, 18.392], [2.038, 6.096, 15.971], [0.588, 8.578, 16.715], [3.188, 10.058, 21.908], [4.439, 8.383, 20.174], [1.937, 10.051, 23.494], [1.937, 6.549, 23.487], [7.188, 6.55, 23.495], [4.248, 1.006, 20.029], [0.303, 4.674, 18.317], [4.603, 8.303, 22.39], [3.004, 9.926, 19.793], [3.231, 8.303, 23.86], [8.083, 10.127, 19.883], [8.356, 6.55, 19.682], [10.003, 6.781, 18.514], [7.184, 3.05, 23.492], [4.425, 6.624, 18.14], [8.21, 0.415, 16.561], [9.936, 2.755, 13.67], [0.788, 1.302, 23.92], [6.336, 4.732, 16.314], [3.232, 4.8, 23.858], [9.851, 1.301, 22.392], [0.823, 1.572, 17.29], [6.04, 8.304, 23.92], [5.713, 3.05, 22.102], [0.457, 1.06, 13.362], [1.87, 8.185, 19.734], [7.304, 2.051, 17.338], [5.582, 1.4, 18.61], [3.19, 6.552, 21.904], [7.04, 6.693, 18.026], [5.716, 6.552, 22.105], [4.598, 1.3, 22.392], [0.79, 4.804, 23.917], [6.138, 9.143, 13.77], [8.439, 10.051, 21.909], [7.186, 10.051, 23.492], [9.849, 4.801, 22.393], [8.482, 8.301, 23.865], [5.69, 5.02, 18.408], [0.79, 8.298, 23.918], [3.238, 6.507, 19.807], [0.243, 8.693, 18.702], [4.912, 0.917, 16.663], [10.151, 2.73, 18.529], [9.49, 1.162, 20.372], [7.11, 8.258, 19.933], [8.438, 6.551, 21.909], [0.466, 6.55, 22.098], [6.039, 4.801, 23.917], [1.417, 0.14, 18.72], [9.713, 4.756, 20.175], [4.602, 4.801, 22.388], [6.037, 1.3, 23.918], [3.184, 3.046, 21.905], [3.23, 1.302, 23.868], [4.62, 5.052, 20.197], [8.435, 3.054, 21.908], [2.2, 0.519, 15.985], [5.718, 10.052, 22.099], [3.808, 9.426, 17.903], [2.684, 8.686, 14.922], [1.839, 10.256, 13.583], [0.952, 3.689, 14.354], [0.39, 8.701, 13.736], [5.888, 2.787, 15.87], [1.091, 7.555, 15.325], [1.938, 5.331, 19.107], [9.96, 6.549, 14.86], [9.848, 1.352, 15.941], [9.253, 10.139, 18.148], [5.526, 8.515, 16.174], [9.31, 4.821, 17.021], [4.187, 0.226, 14.118], [3.792, 10.02, 16.079], [4.086, 2.994, 15.272], [5.037, 3.193, 17.917], [8.171, 5.306, 15.6], [10.484, 6.42, 12.043], [2.582, 4.258, 15.214], [8.304, 3.66, 14.548], [9.309, 7.526, 13.135], [8.562, 2.916, 19.815], [7.304, 4.647, 19.54], [6.699, 1.105, 14.767]]}, "structure_after_r2SCAN": {"cell_angstrom": [10.5, 10.5, 29.0], "elements": "O O O Si O O Si Si O O O O O O Si O O Si Si O O O Si O O Si Si Si Si O O O Si Si O O O O O O O O O Si O Si O O O O O O Si Si Si O Si O Si O Si O O Si O Si Si O O O O O O O Hf O O O Hf O O O Hf O O O O Hf Hf Hf O Hf Hf Hf O Hf Hf O Hf O Hf Hf O O O Hf Hf O O O O O Hf O O O Hf O O O Hf Hf O Hf O Hf Hf O O O O O O O O O Hf O O O O O O O O O Zr O O Zr Ta O O O O O O O Ta O O Zr O Zr O Zr Zr O O", "tags": "0010101110110011100001100000111101010111100011001100110001111111000011002121222112111212221121211121112122122111121222122221211111122211222212121111111111111111111111111", "positions_angstrom": [[1.993, 1.491, 8.674], [4.124, 2.274, 7.277], [2.346, 9.728, 11.768], [9.264, 4.665, 5.753], [8.675, 8.687, 9.577], [5.684, 2.677, 5.246], [4.752, 9.823, 9.342], [3.794, 4.402, 12.077], [8.187, 0.62, 10.176], [8.797, 4.752, 7.308], [8.333, 8.99, 15.448], [0.876, 5.827, 9.611], [2.145, 7.383, 7.738], [10.11, 0.345, 8.43], [6.454, 5.345, 10.462], [6.653, 6.912, 10.208], [3.739, 3.255, 9.527], [0.971, 0.713, 7.667], [4.201, 2.12, 5.672], [4.209, 0.537, 5.31], [8.827, 8.846, 5.763], [5.042, 5.071, 11.212], [8.741, 10.189, 8.979], [0.707, 1.694, 6.384], [6.186, 9.282, 5.742], [2.077, 8.446, 6.505], [9.853, 7.606, 6.073], [4.667, 9.713, 6.13], [7.196, 1.377, 11.171], [7.616, 6.793, 14.458], [7.726, 4.866, 11.394], [6.653, 4.674, 8.976], [0.854, 7.152, 8.702], [8.789, 3.658, 11.149], [7.365, 2.613, 7.377], [6.174, 2.351, 10.368], [4.688, 10.034, 7.719], [3.661, 8.71, 9.729], [2.438, 7.121, 11.429], [1.011, 8.426, 9.758], [4.087, 2.762, 11.965], [10.065, 7.369, 7.699], [2.804, 2.816, 5.099], [7.881, 3.848, 8.294], [4.278, 0.699, 10.075], [6.014, 0.051, 13.712], [1.689, 9.894, 7.109], [1.978, 3.761, 7.376], [10.185, 3.735, 11.918], [2.292, 4.616, 11.456], [3.549, 8.567, 5.829], [7.71, 10.076, 7.766], [4.55, 2.226, 10.499], [1.368, 5.902, 11.187], [2.926, 2.761, 8.244], [8.186, 3.61, 5.08], [1.425, 3.113, 5.99], [6.169, 9.366, 10.017], [7.365, 8.319, 10.485], [8.084, 8.288, 11.947], [6.976, 8.196, 15.004], [8.203, 2.345, 12.0], [6.3, 0.548, 12.211], [2.368, 8.552, 10.669], [9.304, 6.249, 5.336], [7.235, 2.443, 5.754], [7.643, 9.903, 6.155], [7.726, 0.898, 5.464], [8.83, 3.37, 9.547], [3.687, 4.9, 13.59], [0.268, 4.088, 5.42], [0.856, 7.983, 5.521], [8.848, 4.585, 23.873], [9.899, 8.299, 20.293], [2.304, 2.832, 23.497], [7.382, 1.279, 19.95], [8.846, 1.086, 23.869], [0.832, 9.834, 22.112], [10.219, 8.083, 22.398], [1.912, 3.13, 17.021], [6.994, 9.9, 18.188], [0.83, 2.835, 22.11], [6.06, 8.037, 18.397], [2.228, 5.869, 16.002], [0.865, 8.341, 16.712], [3.555, 9.84, 21.914], [4.796, 8.173, 20.173], [2.305, 9.833, 23.499], [2.305, 6.332, 23.493], [7.555, 6.333, 23.501], [4.62, 0.778, 20.041], [0.65, 4.482, 18.308], [4.971, 8.085, 22.396], [3.353, 9.714, 19.807], [3.599, 8.085, 23.865], [8.436, 9.93, 19.887], [8.714, 6.349, 19.691], [10.356, 6.561, 18.54], [7.551, 2.833, 23.498], [4.784, 6.415, 18.144], [8.507, 0.162, 16.55], [10.146, 2.629, 13.604], [1.156, 1.084, 23.925], [6.701, 4.538, 16.36], [3.599, 4.583, 23.864], [10.218, 1.083, 22.398], [1.091, 1.341, 17.32], [6.408, 8.087, 23.926], [6.081, 2.832, 22.108], [0.572, 0.886, 13.334], [2.231, 7.966, 19.723], [7.616, 1.808, 17.286], [5.909, 1.178, 18.584], [3.557, 6.335, 21.91], [7.406, 6.501, 18.03], [6.083, 6.335, 22.111], [4.966, 1.083, 22.398], [1.158, 4.586, 23.923], [6.344, 8.973, 13.741], [8.806, 9.834, 21.914], [7.554, 9.834, 23.498], [10.217, 4.584, 22.398], [8.849, 8.083, 23.871], [6.051, 4.812, 18.42], [1.158, 8.081, 23.924], [3.595, 6.29, 19.808], [0.598, 8.481, 18.706], [5.188, 0.744, 16.638], [10.459, 2.543, 18.525], [9.847, 0.946, 20.371], [7.459, 8.065, 19.937], [8.805, 6.334, 21.915], [0.833, 6.333, 22.104], [6.406, 4.583, 23.922], [1.756, -0.085, 18.732], [10.078, 4.548, 20.177], [4.97, 4.583, 22.394], [6.405, 1.083, 23.924], [3.552, 2.829, 21.91], [3.597, 1.085, 23.873], [4.982, 4.847, 20.206], [8.803, 2.837, 21.914], [2.454, 0.328, 15.975], [6.085, 9.834, 22.105], [4.154, 9.254, 17.912], [2.93, 8.508, 14.92], [1.989, 10.127, 13.628], [1.2, 3.467, 14.312], [0.606, 8.573, 13.768], [6.227, 2.611, 15.855], [1.359, 7.354, 15.301], [2.313, 5.122, 19.058], [10.193, 6.415, 14.817], [10.144, 1.097, 15.973], [9.59, 9.922, 18.139], [5.824, 8.324, 16.166], [9.733, 4.646, 16.934], [4.428, 0.061, 14.158], [4.06, 9.84, 16.075], [4.437, 2.915, 15.239], [5.394, 2.985, 17.928], [8.493, 5.147, 15.605], [10.542, 6.35, 12.04], [2.816, 4.045, 15.239], [8.552, 3.472, 14.576], [9.441, 7.491, 13.178], [8.911, 2.709, 19.838], [7.672, 4.445, 19.536], [6.975, 0.902, 14.74]]}, "run_times": ["melt and quench of 2 cells with the learned potential PET-MAD, 64 runs (169 atoms): 3,575 to 5,745 s each on 4 vCPUs (AMD EPYC).", "r²SCAN relaxation, 128 runs (169 atoms): 101 to 1,097 s each on 16 vCPUs (AMD EPYC, Intel Xeon).", "HSE06 single point, 4 runs (169 atoms): 649 to 826 s each on 16 vCPUs (AMD EPYC, Intel Xeon)."]}